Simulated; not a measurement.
{"formula": "Mg3V2O8", "space_group": "R-3m", "property": "point defect", "of": {"defect": "Mo on V's site"}, "method": {"name": "r²SCAN supercell at one k-point, searched from several starting structures in PBEsol, relaxed in VASP, given its energies by single points in our DFT code, corrected for its size, and set against HSE06's band edges", "program": "VASP 6.6.1 for the supercells' structures, with our DFT code for their energies, our DFT code for the band edges and the permittivity, and pydefect 0.10.1 for the correction", "known_error": "Twenty donors' levels were 0.15 eV from measured ones on average, but the seven deeper than 0.1 eV were 0.4 off and the worst 1.4; formation energies were 0.5 eV off for Schottky and Frenkel pairs, nearly all in halides, and a like calculation of neutral oxygen vacancies was 0.8 eV off. All those tests but the oxygen vacancies' had VASP's energies for the supercells, and not our DFT code's. The cells weren't relaxed again in our DFT code, which would usually change the energies only slightly. A capture's relaxation and emission peak are more sensitive to that."}, "notes": ["Charges from +1 to −1 were calculated, in a supercell of 78 atoms whose images lie 9.8 Å apart. There, at one mean-value k-point, away from Γ, VASP relaxed eleven defect structures with PBEsol, and then, with r²SCAN, the best at each charge that the defect held. A relaxation stops, often at its first step in the second functional, once it is predicted to gain under 4 meV more in the first or 8 meV in the second, and that gain is counted. One that runs out of steps may have up to 50 meV left. The size correction (after Kumagai and Oba) uses a static permittivity of 8.4 to 9.3 by axis.", "Only the nearest neighbours are listed, so longer bonds may be left out. In such a compound of V, HSE06's gap may be too wide as well as too narrow, and the levels' depths err with it. The edges' error also passes into the formation energies of charged states, and of those with a shallow or localised carrier.", "The remaining notes are on the crystal's structure and ground state.", "In our tests on thirteen oxides of pentavalent V, the gap in r²SCAN was from 13% narrower than the measured one to 30% wider, and more often wider."], "caution": "Some of these results are doubtful; see the notes after them.", "values": {"host_band_gap_eV": 4.98, "stable_charges": [1, 0], "further_charges_may_be_stable": true, "transition_levels": [{"charges": "+1/0", "above_valence_band_eV": 3.92, "below_conduction_band_eV": 1.05}], "formation_energy_with_fermi_level_at_valence_band_top_eV": {"+1": -2.7, "0": 1.23}, "formation_energy_with_fermi_level_in_mid_gap_eV": -0.21, "growth_for_these_energies": {"favours_the_defect": "most", "chemical_potentials_from_elements_at_0_K_eV": {"Mo": -1.55, "V": -3.13}, "in_equilibrium_with": ["solid MgO from the Materials Project", "solid Mg₂Mo₃O₈ from our own calculations", "solid Mg₅V₂Mo₂O₁₆ from the Materials Project"]}, "unpaired_electrons": {"+1": 0, "0": 1}, "capture_of_a_carrier": {"charge_before": 0, "captures": "hole", "zero_phonon_line_eV": 3.92, "relaxation_energy_eV": null, "mean_phonon_energy_meV": null, "huang_rhys_factor": null, "classical_barrier_to_nonradiative_capture_eV": null, "emission_peak_if_radiative_eV": null, "emission_width_at_300_K_eV": null}}, "structure": {"cell": {"a": 5.992, "c": 13.728}, "sites": [["Mg", "9d", 0.5, 0, 0.5], ["V", "6c", 0, 0, 0.3759], ["O", "6c", 0, 0, 0.2445], ["O", "18h", 0.154, 0.846, 0.5824]], "relaxed_in": "r²SCAN", "starting_structure": "a calculated one from the Materials Project"}, "ground_state": {"method": "r²SCAN", "program": "our DFT code", "energy_above_hull_meV_per_atom": 19, "magnetic_order": "none"}, "notes_on_the_results": {"notes": ["Aligned by the mean electrostatic potential, HSE06's valence-band top lies 0.74 eV below r²SCAN's, and its conduction-band bottom 0.54 eV above r²SCAN's, whose gap is 3.69 eV with the supercell's settings. Unless it is said below, a deep level stays put while those edges move, so its depth changes by that edge's shift.", "The formation energies and levels are from single points in our DFT code with r²SCAN, at the same k-point, on the structures that VASP relaxed: the perfect cell's and the defect's at charges of +1 and 0. The elements' energies are our DFT code's too, as the chemical potentials are. The structures, the spins, the orbitals that decide which states count and the relaxation that follows a capture are VASP's. So are r²SCAN's own gap and band edges above, and the energy by which the perfect crystal traps a carrier, which therefore compares only roughly with the energies here. Any other structure's energy is VASP's, plus the two codes' difference at the nearest of those charges.", "At a charge of +1, it has 4 O at 1.75 to 1.84 Å, where V had 4 O at 1.70 to 1.80 Å. At a charge of 0, with one unpaired electron and 65% of the atoms' spin on one Mo, it has 4 O at 1.81 to 1.90 Å, where V had 4 O at 1.70 to 1.80 Å.", "At a charge of 0 the defect can capture a hole from the valence-band top, which frees 3.92 eV. The energy that the atoms then give to phonons is too sensitive to the small forces that were left on the initial structure, so it isn't given, and nor is what follows from it. Any error in HSE06's gap passes into these energies. Transitions within Mo's own d or f shells weren't calculated. The hole is taken from its band's edge, though by this method it first traps itself in this crystal, by 0.52 eV, which would lower the zero-phonon line by as much.", "Where Mo has a partly filled d or f shell, its levels are less sure, since r²SCAN misplaces such a shell. At a charge of −1 the extra electrons spread widely from each of the search's usual starting structures that settled in PBEsol, whose conduction band lies too low. A DX centre isn't ruled out.", "These further numbers aren't settled. A state at a charge of −1 isn't counted, since some of the charge is in a band. If it is counted, then by r²SCAN's own states, at +1, 0 and −1, (0/−1) lies 0.02 eV below the conduction-band bottom. A carrier in a wide orbital is counted from its band edge there, and moves with it from r²SCAN to HSE06. The energy of so spread an electron depends on the cell. At its one k-point, the perfect crystal's lowest empty level lies 0.00 eV above the conduction-band bottom.", "O₂ is taken as no richer than at 1000 K and 1 bar, and all else is at 0 K. With the Fermi level less than 2.70 eV above the valence-band top its energy is below zero, so it would form until it had pushed the Fermi level back.", "The remaining notes are on the crystal's structure and ground state.", "The crystal lies 19 meV per atom above another structure of this formula, one from the Materials Project in space group Cmce."]}, "run_times": {"this_property": ["Our DFT code, r²SCAN single point (13 atoms, 4×4×4 k-mesh): 5 s on 4 vCPUs (AMD EPYC).", "Our DFT code, HSE06 single point with band energies (13 atoms, 50 k-points, bands at 4 k-points): 32 s on 16 vCPUs (AMD EPYC).", "Our DFT code, r²SCAN single point with band energies (13 atoms, 5×5×5 k-mesh, bands at 4 k-points): 6 s on 4 vCPUs (AMD EPYC).", "Our DFT code, r²SCAN DFPT Γ-point phonons, permittivity and Born charges with their ground state (13 atoms, 4×4×4 k-mesh, further k-points of its own for the field's response): 18 s on 16 vCPUs (AMD EPYC).", "pydefect, finite-size charge corrections, 13 runs: 2 to 3 s each on 4 vCPUs, summing to 34 s.", "Our DFT code, r²SCAN single point, 3 runs (78 atoms, 1 k-point): from 12 s to 2.2 min (spin-polarised) on 4 vCPUs (Intel Xeon), summing to 2.7 min.", "Its runs, timed or not, include those on the perfect crystal, and any on an element, but not those behind its hull of competing phases."]}}